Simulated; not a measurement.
{"material": "amorphous Co₇₈Fe₁₁Zr₁₁", "nominal_atomic_percent": {"Co": 78.0, "Fe": 11.0, "Zr": 11.0}, "how_its_cells_were_made": "The learned potential PET-OMat-S 1.0 cooled 4 melts of about 100 atoms (starting temperature 1700 to 1900 K) at 14 to 42 K/ps, with its pressure corrected to DFT's, to 45% of their starting temperature, and then to 300 K in a few ps. VASP, in r²SCAN at one k-point, with collinear spin from a ferromagnetic start, then relaxed each glass's atoms and volume at 0 K. So fast a quench leaves more disorder than a real glass has, and the composition may really crystallise or unmix.", "cell": "Number 3 of 4. One cell's values scatter about the glass's.", "atoms_in_the_cell": {"Co": 78, "Fe": 11, "Zr": 11}, "structure": {"method": "A learned potential's quench, relaxed in r²SCAN by VASP.", "cubic_cell_side_angstrom": 10.71, "positions_angstrom": {"Co": [[5.33, 4.02, 3.05], [0.5, 5.63, 3.54], [7.53, 10.65, 10.02], [0.09, 5.95, 9.99], [0.24, 3.45, 2.84], [9.32, 1.86, 4.27], [6.98, 8.23, 10.36], [0.05, 7.81, 3.96], [7.68, 3.59, 3.81], [6.73, 9.53, 3.42], [7.94, 8.68, 8.24], [1.32, 4.96, 1.18], [4.53, 7.82, 0.1], [4.76, 10.7, 3.37], [2.65, 4.51, 3.12], [1.6, 4.74, 5.5], [2.6, 1.61, 10.13], [9.42, 0.47, 0.64], [6.51, 7.46, 4.51], [8.83, 10.59, 3.09], [2.76, 6.11, 10.48], [7.16, 7.15, 6.71], [2.21, 7.09, 2.49], [10.05, 1.23, 6.43], [3.29, 9.92, 10.24], [2.87, 4.14, 7.26], [2.04, 9.11, 4.29], [5.19, 1.15, 10.25], [8.29, 6.35, 9.21], [3.55, 7.96, 8.74], [5.88, 9.47, 5.73], [2.01, 2.35, 1.82], [6.08, 5.84, 0.04], [5.67, 2.43, 4.81], [6.82, 5.8, 2.87], [1.82, 8.16, 0.23], [8.41, 3.88, 8.98], [6.4, 4.99, 5.26], [8.95, 2.59, 1.95], [6.63, 5.1, 7.93], [3.77, 0.79, 1.35], [0.09, 9.33, 2.19], [8.58, 7.82, 2.96], [4.27, 6.03, 1.6], [3.68, 10.69, 5.38], [10.62, 6.91, 1.57], [1.46, 9.09, 8.52], [1.5, 0.04, 6.58], [7.26, 0.63, 4.9], [8.55, 6.11, 4.65], [3.4, 9.07, 1.95], [1.65, 2.08, 7.93], [0.59, 0.44, 9.18], [9.9, 7.42, 7.85], [9.15, 5.09, 2.59], [7.98, 9.38, 1.32], [2.21, 0.23, 3.04], [0.7, 8.5, 6.22], [0.08, 10.43, 4.6], [7.88, 2.26, 10.58], [9.17, 4.7, 0.29], [9.2, 1.43, 8.73], [4.29, 8.45, 4.17], [6.04, 3.66, 9.69], [2.11, 4.06, 9.48], [3.06, 8.77, 6.55], [3.88, 4.12, 5.06], [5.97, 7.78, 2.04], [10.04, 9.9, 7.62], [4.29, 5.23, 8.98], [5.84, 7.12, 8.77], [5.28, 3.59, 6.95], [7.82, 0.13, 7.23], [3.24, 0.24, 8.12], [10.63, 6.3, 5.84], [9.88, 4.1, 4.95], [3.48, 2.03, 6.34], [5.54, 0.99, 6.66]], "Fe": [[1.36, 10.66, 0.68], [5.55, 9.88, 0.89], [6.68, 1.74, 8.56], [8.18, 6.72, 0.95], [4.13, 2.58, 8.67], [2.28, 6.84, 4.92], [4.51, 6.16, 3.82], [8.7, 5.46, 6.91], [3.82, 2.22, 3.4], [0.08, 1.1, 2.5], [7.1, 4.08, 1.29]], "Zr": [[7.87, 2.86, 6.41], [0.13, 2.72, 10.66], [1.72, 6.48, 7.93], [8.72, 8.93, 5.48], [9.97, 8.72, 10.24], [6.58, 1.44, 2.2], [1.37, 2.23, 4.83], [4.59, 6.58, 6.52], [10.68, 3.88, 7.61], [4.07, 3.57, 0.7], [5.49, 9.72, 8.48]]}}, "density": {"method": "The volume that VASP's r²SCAN gave after the learned potential's quench.", "known_error": "Against 31 measured amorphous metals it was 3% high on average, and its root-mean-square error in a change was 9%.", "g_per_cm3": 8.4}}